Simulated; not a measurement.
{"formula": "NiCr15O24", "space_group": "R3", "property": "band gap", "method": {"name": "HSE06, without phonons or spin–orbit coupling", "program": "dft", "known_error": "In our tests HSE06 and r²SCAN disagreed on which magnets are half-metals, as on Co₂MnSi and Co₂FeSi, and we have no test of one spin's gap against measurement."}, "notes": ["HSE06 exaggerates a metal's splitting of the spins, and can make a half-metal of one that really has no such gap, or no moments.", "The calculation keeps the crystal's symmetry, so it could miss a gap that needs orbitals or charges to order, or atoms to pair.", "The remaining notes are on the crystal's structure and ground state.", "r²SCAN+U can choose the wrong magnetic order, or give one to a crystal that really has none."], "caution": "The crystal's structure or ground state is in some doubt; see the notes after the results.", "structure": {"cell": {"a": 9.925, "c": 13.615}, "sites": [["Ni", "3a", 0, 0, 0.005], ["Cr", "3a", 0, 0, 0.2002], ["Cr", "3a", 0, 0, 0.5073], ["Cr", "3a", 0, 0, 0.7028], ["Cr", "9b", -0.0004, 0.4996, 0.5078], ["Cr", "9b", 0.0005, 0.5001, 0.0076], ["Cr", "9b", 0.002, 0.5013, 0.7027], ["Cr", "9b", 0.1663, 0.8323, 0.5366], ["O", "9b", 0.0029, 0.1567, 0.1071], ["O", "9b", 0.0005, 0.653, 0.1049], ["O", "9b", 0.0015, 0.3475, 0.6054], ["O", "9b", 0.0133, 0.1808, 0.4384], ["O", "9b", 0.0135, 0.8288, 0.938], ["O", "9b", 0.1529, 0.1529, 0.605], ["O", "9b", 0.1672, 0.4862, 0.4387], ["O", "9b", 0.1681, 0.6808, 0.9385]], "relaxed_in": "r²SCAN+U (U = 2.4 eV on Ni and 1 eV on Cr)", "starting_structure": "a calculated one from the Open Quantum Materials Database"}, "values": {"band_gap_eV": 0.0, "gap_of_one_spin_eV": 4.54, "sizes_of_the_largest_moments_within_atomic_spheres_μB": {"Cr": 2.43, "Ni": 1.51}}, "ground_state": {"method": "r²SCAN+U", "program": "dft", "energy_above_hull_meV_per_atom": 12, "band_gap_eV": 0.0, "magnetic_order": "ferrimagnetic"}, "notes_on_the_results": {"notes": ["It is a half-metal in HSE06: the minority spin has a gap of 4.54 eV, with the Fermi level about 0.6 eV above the gap's lower edge.", "In r²SCAN+U it is a half-metal too.", "The remaining notes are on the crystal's structure and ground state.", "The ground state's Fermi level lies less than 0.1 eV below a gap of about 2.7 eV, with 1 hole between them for every 40 atoms. A functional without exact exchange, or a high symmetry, can spread out a carrier that the real crystal traps.", "The crystal comes out as a metal with its U, which suits insulators: a U favours moments, and an order of charges or orbitals that would open a gap can be missed."]}, "run_times": {"this_property": ["HSE06 single point with band energies, 2 runs (40 atoms, 50 k-points, bands at 4 k-points, spin-polarised): 3.5 to 3.9 min each on 32 vCPUs (AMD EPYC).", "PBEsol+U single point, 6 runs (40 atoms, 2×2×2 k-mesh, spin-polarised): 13 to 36 s each on 4 vCPUs (Intel Xeon), summing to 2.8 min.", "PBEsol+U search for the lowest filling of the orbitals (40 atoms, 2×2×2 k-mesh, spin-polarised, light settings): 66 s on 16 vCPUs (AMD EPYC).", "Together these used 4.4 vCPU-hours."]}}